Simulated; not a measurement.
{"formula": "NiPtCu6", "space_group": "P4/mmm", "property": "optical response and colour of a metal", "method": {"name": "r²SCAN", "program": "dft", "known_error": "In our tests on 21 metals, its reflectance near 633 nm missed the measured one by 4 percentage points in the median, but by 19 to 28 in copper, TiN and AuAl₂, and in an earlier test by 38 in VN."}, "notes": ["The spectrum is that of independent particles, without local fields or spin–orbit coupling. The free electrons' damping isn't calculated, but taken as 0.1 eV. The transitions between bands are smeared by 0.1 eV, and their lifetimes, which would smooth peaks and dips, are left out.", "A reflectance is a flat surface's at normal incidence, and the colour is that of its mirror reflection in daylight. They and ε are means over polarisations. The film is free-standing and has that mean ε, and the sunlight is AM1.5G. The sphere is far smaller than the wavelength, and a value for a range is a mean over photon energy.", "r²SCAN puts the filled d bands of Cu too high, so any transitions from them begin too low, in a true metal by some tenths of an eV.", "The lowest plasmon is taken as the first energy at which ε₁ rises through zero with an ε₂ under 2, or under 5 if that zero is sharp."], "structure": {"cell": {"a": 3.632, "c": 7.18}, "sites": [["Ni", "1a", 0, 0, 0], ["Pt", "1b", 0, 0, 0.5], ["Cu", "1c", 0.5, 0.5, 0], ["Cu", "1d", 0.5, 0.5, 0.5], ["Cu", "4i", 0, 0.5, 0.2386]], "relaxed_in": "r²SCAN", "starting_structure": "a calculated one from the Alexandria database"}, "values": {"unscreened_plasma_energy_of_free_electrons_eV": 6.11, "polarisation_of_plasmon_and_onset": "none, as they are those of the mean ε", "lowest_plasmon_eV": null, "interband_onset_eV": null, "reflectance_percent": {"450 nm": 60, "550 nm": 61, "633 nm": 65, "650 nm": 66}, "permittivity_at_633_nm": {"ε1": -9.9, "ε2": 18}, "interband_ε2": {"0.5 eV": 24, "0.75 eV": 35, "1 eV": 39, "1.25 eV": 31, "1.5 eV": 26, "2 eV": 17, "3 eV": 9.6, "5 eV": 5.2}, "plasmonic_quality_−ε1/ε2_at_633_nm": 0.55, "colour_CIELAB": {"L*": 83, "a*": 1, "b*": 2, "C*": 2}, "sunlight_absorbed_by_an_opaque_piece_percent": 32, "daylight_through_a_10_nm_film_percent": 25, "width_of_hyperbolic_range_eV": 0.0, "absorption_of_a_small_sphere_in_water_um2_per_um3": {"400 to 700 nm": 19, "700 to 1350 nm": 4.2}, "mean_interband_ε2_from_800_to_2500_nm": 33}, "ground_state": {"method": "r²SCAN", "program": "dft", "energy_above_hull_meV_per_atom": 30, "magnetic_order": "none"}, "notes_on_the_results": {"notes": ["The mean ε₁ first rises through zero at 5.09 eV, but with an ε₂ of 5.4 that is too damped to count as a plasmon. The mean ε has no plasmon up to 24 eV.", "Up to 8 eV, the mean ε₂ of the transitions between bands has a local peak of 39 at 1.0 eV. It is already over 1 at 0.3 eV, the lowest energy that is looked at, so no onset is given.", "The absorption of a small sphere of it in water has no strong, clear peak between 0.5 and 5 eV, but rises to 75 μm² per μm³ by 5 eV. The sphere's plasmon needs ε₁ near −3.5 and a small ε₂."]}, "run_times": {"this_property": ["r²SCAN single point with independent-particle optics (8 atoms, 576 k-points, 120 bands, k·p interpolation between the k-points): 1.9 min on 4 vCPUs (AMD EPYC)."]}}